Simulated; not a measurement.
{"formula": "GaN", "space_group": "P6_3mc", "property": "the optical frequencies, with the atoms that move in each", "method": {"name": "lattice dynamics at Γ, starting from the crystal as relaxed in MS2", "program": "VASP 6.6.1", "run_in": "MS2", "as_run": ["VASP calculated the vibrations at Γ from displacements in MS2, for the relaxed crystal."], "in_general": "The harmonic frequencies at the zone centre of the primitive cell are calculated in the ground state's own method and magnetic order, for a metal or an insulator. They leave out the longitudinal shift, anharmonicity and the rest of the zone, so they can't show that a crystal is stable. Against 15 or more crystals' measurements, r²SCAN's and HSE06's highest frequency was typically 2 or 3% off, more if soft. Our DFT code gives the force constants, or VASP the forces on displaced atoms, from which our own scripts take them. The scripts impose the crystal's symmetry and the acoustic sum rule, and find the modes."}, "notes": ["VASP calculated the vibrations at Γ from displacements in MS2, for the relaxed crystal."], "values": {"lowest_optical_vibration_at_Γ_in_cm⁻¹": 136, "highest_vibration_at_Γ_without_the_longitudinal_shift_in_cm⁻¹": 684}, "structure": {"cell": {"a": 3.191, "c": 5.195}, "sites": [["Ga", "2b", "1/3", "2/3", 0], ["N", "2b", "1/3", "2/3", 0.3767]], "relaxed_in": "MS2", "starting_structure": "a calculated one from the Materials Project"}, "notes_on_the_results": {"notes": ["Optical vibrations at Γ in cm⁻¹, each with the element that has the largest share of its kinetic energy: 136 (×2, 88% Ga), 329 (100% Ga), 533 (83% N), 557 (×2, 83% N), 565 (×2, 88% N), 684 (100% N). In a polar crystal these are the transverse frequencies.", "Each element's frequency in cm⁻¹, if one of its atoms moved in every primitive cell, all in step, with the other atoms held, as a root mean square over sites and directions: Ga 248 and N 545. That leaves out the forces between an atom and its own copies, the nearest 3.2 Å away, so an atom that moved alone could be far faster. The root mean square of all the frequencies at Γ, with the three acoustic ones as zero, is 424 cm⁻¹."]}, "run_times": {"this_calculation": ["VASP, MS2 forces in one displaced cell for Γ phonons, 4 runs (4 atoms, 486 k-points): 63 to 67 s each on 16 vCPUs (AMD EPYC), summing to 4.4 min."]}}